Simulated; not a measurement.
{"formula": "BaAu2GaSn", "space_group": "P4/nmm", "property": "Mössbauer parameters", "of": {"nucleus": "197Au"}, "method": {"name": "r²SCAN", "program": "dft", "known_error": "Those of linear gold(I) were 11 to 38% too small, and those of square-planar gold(III) up to 1.9 mm/s off, most of all where the measured one is near zero."}, "notes": ["Spin–orbit coupling is left out, which can move the gradients at and beside Au and Sn. In our tests it moved some heavy elements' by next to nothing, and Bi's in Bi₂Se₃ by over half.", "The line was fitted to shifts from −1.47 to +2.45 mm/s, so one outside that range may be further off."], "caution": "Some of these results are doubtful; see the notes after them.", "structure": {"origin_choice": 2, "cell": {"a": 4.742, "c": 10.922}, "sites": [["Ba", "2c", 0.25, 0.25, 0.2553], ["Au", "2a", 0.75, 0.25, 0], ["Au", "2c", 0.25, 0.25, 0.6092], ["Ga", "2b", 0.75, 0.25, 0.5], ["Sn", "2c", 0.25, 0.25, 0.8661]], "relaxed_in": "r²SCAN", "starting_structure": "a calculated one from the Open Quantum Materials Database"}, "values": {"sites": {"Au1": {"isomer_shift_mm_per_s": null, "quadrupole_splitting_mm_per_s": -0.5, "Vzz_1e21_V_per_m2": -4.69, "asymmetry": 0, "Vzz_axis": "along c"}, "Au2": {"isomer_shift_mm_per_s": null, "quadrupole_splitting_mm_per_s": 0.19, "Vzz_1e21_V_per_m2": 1.78, "asymmetry": 0, "Vzz_axis": "along c (towards a neighbouring Sn)"}}}, "ground_state": {"method": "r²SCAN", "program": "dft", "energy_above_hull_meV_per_atom": 3, "magnetic_order": "none"}, "notes_on_the_results": {"notes": ["The parameters are for atoms at rest. Velocities are for the γ ray of 77.3 keV. The splitting has the sign of eQVzz, for the ground level's tabulated quadrupole moment Q of +547 mb (Stone, IAEA, INDC(NDS)-0833, 2021). A site's number counts its element's sites in the structure's order.", "At Au1 the isomer shift comes out as +2.80 mm/s.", "At Au1, a coarser mesh of k-points changes the quadrupole splitting by 0.03 mm/s.", "At Au2 the isomer shift comes out as +4.36 mm/s.", "At Au2, a coarser mesh of k-points changes the quadrupole splitting by 0.03 mm/s.", "By Löwdin's projections in the DFT code, Au1's d orbitals hold 9.66 electrons, and dxy + dx²−y² − (dxz + dyz)/2 − dz² is +0.01, with z along the axis of Vzz; Au2's d orbitals hold 9.57 electrons, and dxy + dx²−y² − (dxz + dyz)/2 − dz² is −0.04, with z along the axis of Vzz. These counts move charge from anions to cations, so they compare only between sites with like neighbours, and to about 0.03 electron. A positive imbalance makes Vzz more positive, but uneven p orbitals, which aren't counted, often outweigh it.", "The isomer shift is against a source in Pt, from the density at the nucleus by a straight line that is fitted to the measured shifts of 12 sites. It misses those by nearly a fifth of their range, so the shift isn't given as a value."]}, "run_times": {"this_property": ["r²SCAN single point with electric field gradients (10 atoms, 1,620 k-points): 1.9 min on 4 vCPUs (Intel Xeon).", "r²SCAN single point with electric field gradients on a coarser k-mesh as a check (10 atoms, 768 k-points): 24 s on 4 vCPUs (Intel Xeon).", "r²SCAN single point (10 atoms, 384 k-points): 31 s on 4 vCPUs (AMD EPYC).", "Together these used 11 vCPU-minutes."]}}